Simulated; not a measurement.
{"formula": "C9H12N2O2S", "space_group": "P2_1", "property": "Bader charges", "method": {"name": "r²SCAN+rVV10, with Bader's analysis of the density", "program": "our DFT code", "known_error": "In our tests on over 100 crystals, our DFT code's and VASP's mean charges of an element differed by 0.01 e in the median, and by about 0.3 e at most, in perchlorates, where our DFT code's match a calculation with all the electrons."}, "notes": ["Sites are numbered by element in the order of the structure's list, and are given only where an element's atoms differ by 0.05 e or more.", "A Bader charge is not an oxidation state: in a salt it's usually smaller, and in an alloy it also counts how the atoms share the space.", "Our own script averages the atoms' charges, and gives any maximum of the density on a bond between two like atoms of a non-metal or metalloid to those atoms.", "The remaining notes are on the crystal's structure and ground state.", "In a crystal of molecules, the gap in r²SCAN+rVV10 was typically 35 to 45% narrower than by G₀W₀ in our tests."], "structure": {"cell": {"a": 5.195, "b": 9.31, "c": 9.935, "beta": 100.26}, "sites": [["C", "2a", 0.0198, 0.0066, 0.0431], ["C", "2a", 0.0526, 0.0569, 0.1764], ["C", "2a", 0.1205, 0.6591, 0.7893], ["C", "2a", 0.1813, 0.5586, 0.0572], ["C", "2a", 0.2071, 0.5, 0.2], ["C", "2a", 0.3206, 0.7111, 0.8887], ["C", "2a", 0.3516, 0.6636, 0.0241], ["C", "2a", 0.4372, 0.226, 0.8683], ["C", "2a", 0.4707, 0.1849, 0.7242], ["H", "2a", 0.0952, 0.7004, 0.6857], ["H", "2a", 0.0562, 0.5465, 0.2524], ["H", "2a", 0.1508, 0.9258, 0.0149], ["H", "2a", 0.2111, 0.017, 0.2531], ["H", "2a", 0.1763, 0.3842, 0.1963], ["H", "2a", 0.1837, 0.4915, 0.516], ["H", "2a", 0.2461, 0.1899, 0.8868], ["H", "2a", 0.2933, 0.2068, 0.6506], ["H", "2a", 0.369, 0.7465, 0.3069], ["H", "2a", 0.4525, 0.7922, 0.8619], ["H", "2a", 0.4352, 0.3433, 0.8764], ["H", "2a", 0.4275, 0.6144, 0.5658], ["O", "2a", 0.1878, 0.9777, 0.523], ["O", "2a", 0.4532, 0.3022, 0.3996], ["N", "2a", 0.3798, 0.5108, 0.5379], ["N", "2a", 0.4694, 0.5303, 0.2772], ["S", "2a", 0.4592, 0.9479, 0.5742]], "relaxed_in": "r²SCAN+rVV10", "starting_structure": "a measured one from the Crystallography Open Database"}, "values": {"mean_charges_e": {"C": 0.05, "H": 0.12, "O": -1.41, "N": -1.4, "S": 3.71}, "charges_of_unlike_sites_e": {"C1": -0.05, "C2": -0.04, "C3": -0.04, "C4": -0.05, "C5": 0.32, "C6": -0.05, "C7": -0.03, "C8": 0.02, "C9": 0.33, "H1": 0.05, "H2": 0.03, "H3": 0.05, "H4": 0.06, "H5": 0.08, "H6": 0.49, "H7": 0.04, "H8": 0.06, "H9": 0.02, "H10": 0.06, "H11": 0.04, "H12": 0.5, "N1": -1.46, "N2": -1.34}, "mean_basin_volumes_Å3": {"C": 10.0, "H": 5.9, "O": 18.0, "N": 14.3, "S": 4.3}}, "ground_state": {"method": "r²SCAN+rVV10", "program": "our DFT code", "energy_above_hull_meV_per_atom": 195, "magnetic_order": "none"}, "notes_on_the_results": {"notes": ["The basins leave out 3% of the cell, where the density is under 0.001 electrons per bohr³.", "The remaining notes are on the crystal's structure and ground state.", "Its volume ends 6% smaller than in the measured structure from which it began. The calculation leaves out thermal and zero-point expansion."]}, "run_times": {"this_property": ["Our DFT code, r²SCAN+rVV10 single point with Bader charges (52 atoms, 72 k-points): 39 s on 16 vCPUs (Intel Xeon)."]}}